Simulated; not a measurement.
{"formula": "KCuPaSe3", "space_group": "Cmcm", "property": "effective masses", "method": {"name": "r²SCAN+rVV10 without spin–orbit coupling or phonons, as the bare bands' conductivity masses, averaged over each edge's carriers at 300 K", "program": "The DFT code and BoltzTraP2 26.3.1"}, "notes": ["A carrier's mass is the harmonic mean over directions.", "The distance to the next band is the least at one k-point, among the states within 0.1 eV of the edge.", "The masses are averaged over magnetic domains.", "The moments are held in their order, which a real crystal may have lost at 300 K. Another order, even of nearly the same energy, can halve or double a heavy mass.", "Values are capped at 50 mₑ. A heavier mass is only rough, and the interpolation's noise can make it far too light.", "In reality an actinide's 5f bands are much changed by spin–orbit coupling and by correlation, which are left out, so the figures for any edge that is made of them are only a rough guide.", "The remaining notes are on the crystal's structure and ground state.", "Few compounds of Pa have been made, so a missing competing phase is likelier than usual.", "A partly filled 5f shell has several states in r²SCAN, and a calculation can end in one that is up to 0.1 eV per atom above the lowest, with another gap and another ranking of the magnetic orders.", "r²SCAN puts the filled 5f levels of protactinium too high and the empty ones too low, so the real gap may be much wider than r²SCAN's.", "With spin–orbit coupling a gap in r²SCAN+rVV10 is usually too narrow, so it needn't be nearer the real one than the gap without.", "r²SCAN+rVV10 can choose the wrong magnetic order, or give one to a crystal that really has none."], "caution": "Some of these results are doubtful; see the notes after them.", "values": {"electron_mass_mₑ": 5.5, "electron_masses_by_direction_mₑ": {"along a": 2.9, "along b": 9.5, "along c": 10}, "electron_density_of_states_mass_mₑ": 8.5, "effective_density_of_conduction_states_at_300_K_per_cm3": 6.2e+20, "distance_to_the_next_conduction_band_of_its_spin_eV": 0.0, "hole_mass_mₑ": "over 50", "hole_masses_by_direction_mₑ": {"along a": 29, "along c": "over 50", "along b": "over 50"}, "hole_density_of_states_mass_mₑ": 24, "effective_density_of_valence_states_at_300_K_per_cm3": 2.9e+21, "distance_to_the_next_valence_band_of_its_spin_eV": 0.0}, "structure": {"cell": {"a": 4.141, "b": 14.229, "c": 10.754}, "sites": [["K", "4c", 0, 0.2543, 0.25], ["Cu", "4c", 0, 0.5325, 0.25], ["Pa", "4a", 0, 0, 0], ["Se", "4c", 0, 0.9328, 0.25], ["Se", "8f", 0, 0.3693, 0.5648]], "relaxed_in": "r²SCAN+rVV10", "starting_structure": "a calculated one from the Open Quantum Materials Database"}, "ground_state": {"method": "r²SCAN+rVV10", "program": "dft", "energy_above_hull_meV_per_atom": 0, "magnetic_order": "antiferromagnetic"}, "notes_on_the_results": {"notes": ["Holes: 28.8 mₑ along a, 100 along c and 250 along b, with a harmonic mean of 62. Their density-of-states mass, with all bands and valleys, is 23.7 mₑ. At the edge's own wavevector, the next band of its spin lies 0.01 eV lower. Among the states within 0.1 eV of the edge, that vertical distance falls to zero.", "The gap of these bands, 0.75 eV, is well under HSE06's, 2.07, so their edges may be other states than the real ones, or have other shapes.", "The magnetic cell is twice as large as the crystal's primitive cell. That folds the bands, so the next band can be the same one, brought from another wavevector.", "The remaining notes are on the crystal's structure and ground state.", "The ground state's moments on protactinium are the spins alone, without the orbital moments that spin–orbit coupling brings. The real moments on protactinium, and their order, may be quite different, or they may vanish.", "The ground state's band edges weren't searched for again with spin–orbit coupling, so its gap with that may be too wide."], "on_the_method": {"known_error": "We have no test on magnets or on bands as narrow as its electrons' and holes', whose masses depend strongly on the functional, and whose real carriers often hop as small polarons."}}, "run_times": {"this_property": ["r²SCAN+rVV10 single point with band energies, 6 runs (24 atoms, 72 k-points, spin-polarised): from 65 s (bands at 2 k-points) to 5.9 min (bands at 320 k-points) on 16 vCPUs (Intel Xeon), summing to 21 min.", "BoltzTraP2, band interpolation and Boltzmann transport (24 atoms, 22 bands, 476 irreducible k-points): 6 s on 4 vCPUs (AMD EPYC).", "Together these used 5.6 vCPU-hours."]}}